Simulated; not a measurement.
{"formula": "Sr3Cr2O6", "space_group": "I4/mmm", "property": "magnetic moments under pressure", "method": {"name": "r²SCAN+U (U = 1 eV on Cr), from cells of slightly less and more volume with the shape and atoms relaxed, at 0 K", "program": "dft", "known_error": "In our tests of r²SCAN on three strongly magnetic metals, the net moment's fall with pressure was within 12% of the measured one in two of them, but three times too small in YFe₂, and in 29 crystals whose d ln m/d ln V was 1 or more, another meta-GGA found no magnetic order in half, and typically differed by a factor of two in the rest."}, "notes": ["The remaining notes are on the crystal's structure and ground state.", "r²SCAN+U can choose the wrong magnetic order, or give one to a crystal that really has none."], "caution": "The crystal's structure or ground state is in some doubt; see the notes after the results.", "structure": {"cell": {"a": 3.894, "c": 19.852}, "sites": [["Sr", "2a", 0, 0, 0], ["Sr", "4e", 0, 0, 0.1806], ["Cr", "4e", 0, 0, 0.3985], ["O", "4e", 0, 0, 0.3044], ["O", "8g", 0, 0.5, 0.0855]], "relaxed_in": "r²SCAN+U (U = 1 eV on Cr)", "starting_structure": "a calculated one from the Open Quantum Materials Database"}, "values": {"log_moment_slope_with_log_volume": 0.11, "hydrostatic_bulk_modulus_GPa": 125}, "ground_state": {"method": "r²SCAN+U", "program": "dft", "energy_above_hull_meV_per_atom": 40, "magnetic_order": "antiferromagnetic", "kind_of_order_is_decided_in_this_method": false}, "notes_on_the_results": {"notes": ["With 2% less and more volume (steps of 0.02 in ln V), and the shape and atoms relaxed, in the same magnetic order, the pressure changes by +2.61 and −2.38 GPa, which is a bulk modulus of 125 GPa. Each 1% of volume changes a by 0.30% and c by 0.41%.", "The integral of the spin density's size, which is 0.57 μB per atom, changes by −0.21% when squeezed and by +0.22% when stretched, so d ln m/d ln V is 0.11.", "The remaining notes are on the crystal's structure and ground state.", "Another structure of this formula, one from our own calculations in space group R-3c, lies 37 meV per atom below the crystal.", "The magnetic order is undecided, since the lowest states are too close to rank with confidence.", "The crystal comes out as a metal with its U, which suits insulators: a U favours moments, and an order of charges or orbitals that would open a gap can be missed."]}, "run_times": {"this_property": ["r²SCAN+U relaxation in a fixed cell, 5 runs (22 atoms, 324 k-points, spin-polarised): from 28 s (2 steps) to 51 s (5 steps) on 16 vCPUs (AMD EPYC), summing to 3.2 min."]}}